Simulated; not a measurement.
{"formula": "Ag5Zn2Sn", "space_group": "Immm", "property": "orbital make-up of the electronic states", "method": {"name": "r²SCAN, with Löwdin's projections of the states", "program": "our DFT code", "known_error": "In our tests on 61 crystals, our DFT code and VASP agreed within 0.05 eV on a centre and 1 point on a share nine times in ten, but another choice of orbitals often changes a share by 10 to 60% of itself, and typically moves a centre by 0.1 eV, or by 0.3 for an early metal's d and 0.7 for a metal's p."}, "notes": ["Our DFT code projects the states on free atoms' orbitals, made orthogonal by Löwdin's method, and our own script averages over energy, so counts and shares are approximate.", "A shell's centre is the mean energy of the middle 80% of its filled states, over all its element's atoms, and its marks are the means around their 10% and 90% points. Its count includes its share of the bonds, so a formally empty shell has one too.", "In our tests against measurement (in arXiv:1505.05245 and arXiv:2007.11150), r²SCAN put the d states of Zn and Cd 1.6 to 3.2 eV too high.", "Energies are from the Fermi level, and states are counted down to −12 eV, or −17 for Zn 3d, Sn 5s and Sn 5p. A shell may have gaps between its marks, so its centre is a mean and needn't be a level. Weight in a distant band can pull a mark far out, and the centre too.", "Densities of states are of both spins, and are converged to about 5%, except beside narrow peaks and in dips. Those at the Fermi level are averaged over about 0.1 eV, so beside a steep edge they take in its tail.", "These states are calculated without spin–orbit coupling, which would split Sn 5p.", "The remaining notes are on the crystal's structure and ground state.", "r²SCAN puts grey tin, the reference for Sn, about 0.1 eV per atom too far below white tin, the metal (against the real difference in Mehl et al., arXiv:2010.07168). So a metal's formation energy can be about 0.1 eV too high for each Sn atom, as our fit to measured intermetallics also finds, with a wide scatter. That changes its energy above the hull only where elemental Sn is a competing phase."], "caution": "Some of these results are doubtful; see the notes after them.", "structure": {"cell": {"a": 2.987, "b": 8.761, "c": 10.819}, "sites": [["Ag", "2a", 0, 0, 0], ["Ag", "8l", 0, 0.2701, 0.3645], ["Zn", "4i", 0, 0, 0.2443], ["Sn", "2d", 0.5, 0, 0.5]], "relaxed_in": "r²SCAN", "starting_structure": "a calculated one from the Alexandria database"}, "values": {"filled_shells": {"Ag 4d": {"electrons_per_atom": 9.9, "centre_eV": -5.07, "lower_mark_eV": -6.3, "upper_mark_eV": -3.9}, "Zn 3d": {"electrons_per_atom": 10.0, "centre_eV": -7.78, "lower_mark_eV": -7.9, "upper_mark_eV": -7.1}, "Sn 5s": {"electrons_per_atom": 1.7, "centre_eV": -7.05, "lower_mark_eV": -10.1, "upper_mark_eV": -1.7}, "Sn 5p": {"electrons_per_atom": 3.1, "centre_eV": -3.47, "lower_mark_eV": -7.6, "upper_mark_eV": -0.6}}, "states_at_the_fermi_level_per_eV_per_atom": 0.28, "mean_states_per_eV_per_atom_in_ranges_from_the_fermi_level": {"−1.5 to 0 eV": 0.28, "−0.3 to 0 eV": 0.28, "0 to 0.3 eV": 0.28, "0 to 1.5 eV": 0.27}, "shares_at_the_fermi_level_percent": {"Sn 5p": 21, "Ag 4d": 9, "Sn 5s": 6, "the rest": 64}, "states_at_the_fermi_level_per_eV_per_atom_of_its_element": {"Ag 4d": 0.038, "Zn 3d": 0.005, "Sn 5s": 0.14, "Sn 5p": 0.46}}, "ground_state": {"method": "r²SCAN", "program": "our DFT code", "energy_above_hull_meV_per_atom": 72, "magnetic_order": "none"}, "notes_on_the_results": {"notes": ["Within 1.5 eV of the Fermi level the density of states, per eV and atom and averaged over about 0.1 eV, is highest (0.33) at −0.95 eV. Within 1.5 eV of the Fermi level it is lowest (0.22) at +0.60 eV.", "The rest of the states lies in shells that aren't named, such as most elements' outer s, or in no orbital, as between the atoms. At the Fermi level it is so large that the named shells are a poor description. Most metals' empty p shells aren't projected on, so their neighbours' counts and shares take in part of that weight."]}, "run_times": {"this_property": ["Our DFT code, r²SCAN single point with density of states (8 atoms, 13×13×13 k-mesh, 23×23×23 k-mesh for the density of states): 90 s on 16 vCPUs (AMD EPYC)."]}}